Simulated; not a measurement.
{"formula": "Cs2Ag2MnBr6", "space_group": "R-3m", "property": "magnetic ground state among collinear orders", "method": {"name": "r²SCAN+U+rVV10 (U = 1.7 eV on Mn)", "program": "dft", "known_error": "On oxides and halides with a U in our tests, it told rightly whether a magnet has a net moment or is an antiferromagnet in 158 of 184, missed measured ordered moments by 0.3 μB on average, and gave an order to 10 of 11 that really have none. Its competing phases and elements may have used any of our builds. Put on one zero, their energies agreed within 0.13 meV per atom in nine of ten, but about one magnetic run in fifty ended in another state."}, "notes": ["The moments are spins alone, and a site's is that within a sphere whose radius is about 0.4 of its atom's shortest bond.", "In our tests on five chlorides and bromides, the gap in r²SCAN with a U was up to 1.5 eV too narrow."], "caution": "Some of these results are doubtful; see the notes after them.", "values": {"magnetic_order": "antiferromagnetic", "kind_of_order_is_decided_in_this_method": true, "net_moment_μB_per_formula_unit": 0.0, "site_moments_μB": {"Mn": [4.54, -4.54]}, "list_of_orders": [{"order": "the ground state's order (spins opposed in 2/3 of the Mn–Mn pairs at 8.01 Å)", "energy_meV_per_magnetic_atom": -5.2}, {"order": "spins opposed in all of the Mn–Mn pairs at 8.01 Å", "energy_meV_per_magnetic_atom": -4.2}, {"order": "spins opposed in 1/3 of the Mn–Mn pairs at 8.01 Å", "energy_meV_per_magnetic_atom": -4.1}, {"order": "parallel spins", "energy_meV_per_magnetic_atom": 0}]}, "structure": {"cell": {"a": 8.074, "c": 19.527}, "sites": [["Cs", "6c", 0, 0, 0.241], ["Ag", "6c", 0, 0, 0.4269], ["Mn", "3a", 0, 0, 0], ["Br", "18h", 0.1499, 0.8501, 0.0851]], "relaxed_in": "r²SCAN+U+rVV10 (U = 1.7 eV on Mn)", "starting_structure": "a calculated one from the Alexandria database"}, "ground_state": {"method": "r²SCAN+U+rVV10", "program": "dft", "energy_above_hull_meV_per_atom": 72}, "notes_on_the_results": {"notes": ["By their coarse meshes of k-points, the list's energies can be several meV off.", "Spins are opposed in 2/3 of the Mn–Mn pairs at 8.01 Å and in 2/3 at 8.07 Å. The spins form alternating (012) layers, 5.7 Å apart. With its spins parallel, the net moment is 5.00 μB per formula unit, which counts the spin outside the spheres too.", "This is the lowest state found from four collinear starts. The list's distances and energies, per Mn, are from rougher runs with fewer k-points, on the structure relaxed from parallel spins. With the full k-points, and relaxed only where that promised a gain, this state lies 5.4 meV per Mn below parallel spins. Relaxing this order promised next to no gain, so its structure is the one to which the parallel start relaxed."]}}